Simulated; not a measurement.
{"series": "Knocking atoms off a monolayer of MoS₂, then modified (S replaced by 2 O: 12 in the cell, or 8.6 per nm²), along the normal", "what_changes": "the kicked atoms", "about": "These values are gathered from the members' own records, and the series may have further members that aren't given here. A pair of members is compared in the methods that have both. The methods disagree on it if two put it in opposite orders, each by more than any stated margin, and it's otherwise too close to tell if one is within that margin. Signs are counted likewise. A percentage is null where the mean size is within the margin. Agreement between methods doesn't show that they're right.", "quantities": [{"quantity": "the least kick that takes it off, in eV", "methods_and_checks": ["Molecular dynamics in r²SCAN in VASP, on few k-points, with each threshold found to within 3%. Where surfaces are compared, each has one site, chosen for its few bonds to the host, and beside a foreign atom if any is. It needn't be the easiest site. A group's atoms all get the same velocity, and the threshold for a recoil of just one of them could be quite different. A sample was searched again in other functionals. Three thresholds in r²SCAN were checked against electron-beam damage. A threshold's largest part is the energy to free an atom, which was checked by 24 elements' cohesive energies, without zero-point or spin–orbit terms. In r²SCAN those are a mean of 0.36 eV (6%) off, and the differences between elements 0.51 eV (25%), of which 94% have the right sign. The three thresholds meet the marks that were set beforehand, and those differences miss theirs, of 20%. Neither check has a surface of this sort, so it's unchecked."], "members": [{"member": "Mo from atom 25, with 7 bonds to O and S", "note": "MoO₃ leaves.", "r²SCAN": 14.6}, {"member": "MoO from atom 26, with 7 bonds to Mo, O and S", "note": "MoO₂ leaves.", "r²SCAN": 11.7}, {"member": "MoO from atom 55, with 8 bonds to Mo, O and S", "note": "MoO₄S leaves. It probably has to squeeze past another atom.", "r²SCAN": 15.3}, {"member": "MoO₄ from atom 21, with 10 bonds to Mo and S", "note": "The search was stopped unfinished, for want of computing time. A kick of 17.96 eV took the Mo off, as MoO₃. The threshold may be much lower. It probably has to squeeze past another atom."}, {"member": "MoO₄ from atom 26, with 10 bonds to Mo and S", "note": "MoO₂ leaves. Its own record lists doubts.", "r²SCAN": 17.9}, {"member": "S from atom 45, with 5 bonds to Mo and O", "note": "SO₃ leaves. Its own record lists doubts.", "r²SCAN": 0.822}]}, {"quantity": "the frozen removal energy, in eV", "methods_and_checks": ["In VASP, on few k-points. The energy to take the kicked atoms far away with every atom frozen, theirs and the slab's, as single points on the r²SCAN structure. The slab and the free atoms are each neutral, and each the lowest that a few starting spins led to. The other methods start from r²SCAN's electronic states, and only rVV10 has long-range dispersion. Nothing relaxes, so it's more than a desorption energy. It can't be measured."], "members": [{"member": "Mo from atom 25, with 7 bonds to O and S", "r²SCAN": 15.19, "r²SCAN+rVV10": 15.51, "PBEsol": 16.43, "RPBE": 13.98, "HSE06": 15.27}, {"member": "MoO from atom 26, with 7 bonds to Mo, O and S", "r²SCAN": 13.06, "r²SCAN+rVV10": 13.48, "PBEsol": 14.05, "RPBE": 11.34, "HSE06": 12.88}, {"member": "MoO from atom 55, with 8 bonds to Mo, O and S", "r²SCAN": 13.71, "r²SCAN+rVV10": 14.16, "PBEsol": 14.68, "RPBE": 11.99, "HSE06": 13.72}, {"member": "MoO₄ from atom 21, with 10 bonds to Mo and S", "r²SCAN": 19.09, "r²SCAN+rVV10": 19.83, "PBEsol": 19.76, "RPBE": 15.55, "HSE06": 18.96}, {"member": "MoO₄ from atom 26, with 10 bonds to Mo and S", "note": "Its own record lists doubts.", "r²SCAN": 16.28, "r²SCAN+rVV10": 16.97, "PBEsol": 16.93, "RPBE": 13.29, "HSE06": 15.72}, {"member": "S from atom 45, with 5 bonds to Mo and O", "note": "Its own record lists doubts.", "r²SCAN": 14.09, "r²SCAN+rVV10": 14.22, "PBEsol": 15.24, "RPBE": 13.11, "HSE06": 14.58}], "agreement": {"margin": 0.1, "all methods": {"on_each_member's_sign": {"agree": 6, "disagree": 0}, "on_each_pair's_order": {"agree": 13, "disagree": 1, "too_close_to_tell": 1}}, "r²SCAN+rVV10 against r²SCAN": {"on_each_member's_sign": {"agree": 6, "disagree": 0}, "on_each_pair's_order": {"agree": 14, "disagree": 0, "too_close_to_tell": 1}, "mean_difference": 0.458, "mean_absolute_difference_as_percent_of_the_mean_size": 3.0, "mean_absolute_difference_in_changes_between_members_as_percent_of_their_mean_size": 10.8}, "PBEsol against r²SCAN": {"on_each_member's_sign": {"agree": 6, "disagree": 0}, "on_each_pair's_order": {"agree": 15, "disagree": 0}, "mean_difference": 0.945, "mean_absolute_difference_as_percent_of_the_mean_size": 6.2, "mean_absolute_difference_in_changes_between_members_as_percent_of_their_mean_size": 11.3}, "RPBE against r²SCAN": {"on_each_member's_sign": {"agree": 6, "disagree": 0}, "on_each_pair's_order": {"agree": 14, "disagree": 1}, "mean_difference": -2.03, "mean_absolute_difference_as_percent_of_the_mean_size": 13.3, "mean_absolute_difference_in_changes_between_members_as_percent_of_their_mean_size": 46.6}, "HSE06 against r²SCAN": {"on_each_member's_sign": {"agree": 6, "disagree": 0}, "on_each_pair's_order": {"agree": 15, "disagree": 0}, "mean_difference": -0.0483, "mean_absolute_difference_as_percent_of_the_mean_size": 1.6, "mean_absolute_difference_in_changes_between_members_as_percent_of_their_mean_size": 15.8}}}]}